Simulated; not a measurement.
{"formula": "Cs3RbMo2O8", "space_group": "P-3m1", "property": "orbital make-up of the electronic states", "method": {"name": "r²SCAN, with Löwdin's projections of the states", "program": "our DFT code", "known_error": "In our tests on 61 crystals, our DFT code and VASP agreed within 0.05 eV on a centre and 1 point on a share nine times in ten, but another choice of orbitals often changes a share by 10 to 60% of itself, and typically moves a centre by 0.1 eV, or by 0.3 for an early metal's d and 0.7 for a metal's p."}, "notes": ["Our DFT code projects the states on free atoms' orbitals, made orthogonal by Löwdin's method, and our own script averages over energy, so counts and shares are approximate.", "A shell's centre is the mean energy of the middle 80% of its filled states, over all its element's atoms, and its marks are the means around their 10% and 90% points. Its count includes its share of the bonds, so a formally empty shell has one too.", "What a shell has below the lowest energy that is counted, as in the 2s bands of N, O and F, is left out, so its count can be short.", "Energies are from the valence-band top, and states are counted down to −12 eV, or −17 for Cs 5p and Rb 4p. A shell may have gaps between its marks, so its centre is a mean and needn't be a level. Weight in a distant band can pull a mark far out, and the centre too.", "The shares of the highest filled and the lowest empty state are means over any states that are degenerate with them. Those within 0.3 eV can differ, since a flatter band nearby can outweigh that state.", "The rest of the states lies in shells that aren't named, such as most elements' outer s, or in no orbital, as between the atoms. Most metals' empty p shells aren't projected on, so their neighbours' counts and shares take in part of that weight.", "The empty d shell of Cs isn't projected on, so the other atoms' shares take in part of that weight.", "These states are calculated without spin–orbit coupling, which would split Cs 5p and Rb 4p.", "The remaining notes are on the crystal's structure and ground state.", "In a wide-gap oxide of Ti, V, Nb, Ta, Mo or W, the gap in r²SCAN is typically 0 to 15% below the measured edge of absorption, by our tests."], "structure": {"cell": {"a": 6.561, "c": 8.489}, "sites": [["Cs", "1a", 0, 0, 0], ["Cs", "2d", "1/3", "2/3", 0.3341], ["Rb", "1b", 0, 0, 0.5], ["Mo", "2d", "1/3", "2/3", 0.7903], ["O", "2d", "1/3", "2/3", 0.997], ["O", "6i", 0.1872, 0.8128, 0.7163]], "relaxed_in": "r²SCAN", "starting_structure": "a calculated one from the Alexandria database"}, "values": {"filled_shells": {"Cs 5p": {"electrons_per_atom": 5.9, "centre_eV": -5.94, "lower_mark_eV": -6.2, "upper_mark_eV": -5.2}, "Rb 4p": {"electrons_per_atom": 6.0, "centre_eV": -8.09, "lower_mark_eV": -8.2, "upper_mark_eV": -7.7}, "Mo 4d": {"electrons_per_atom": 3.5, "centre_eV": -2.83, "lower_mark_eV": -3.2, "upper_mark_eV": -2.6}, "O 2p": {"electrons_per_atom": 4.9, "centre_eV": -1.16, "lower_mark_eV": -3.0, "upper_mark_eV": -0.1}}, "shares_within_0.3_eV_of_the_valence_band_top_percent": {"O 2p": 98, "the rest": 2}, "shares_within_0.3_eV_of_the_conduction_band_bottom_percent": {"Mo 4d": 52, "O 2p": 36, "the rest": 12}, "shares_of_the_highest_filled_state_percent": {"O 2p": 97, "the rest": 3}, "shares_of_the_lowest_empty_state_percent": {"Mo 4d": 49, "O 2p": 30, "the rest": 20}}, "ground_state": {"method": "r²SCAN", "program": "our DFT code", "energy_above_hull_meV_per_atom": 1, "magnetic_order": "none"}, "notes_on_the_results": {"notes": ["The highest energy at which Cs 5p holds most of the states is −5.52 eV, and the next band begins 2.35 eV above that. The highest energy at which Rb 4p holds most of the states is −7.97 eV, and the next band begins 1.65 eV above that."]}, "run_times": {"this_property": ["Our DFT code, r²SCAN single point with density of states (14 atoms, 75 k-points, 700-point k-mesh for the density of states): 24 s on 16 vCPUs (Intel Xeon)."]}}